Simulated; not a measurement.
{"formula": "Ni5Pt2Si3", "space_group": "Cmc2_1", "property": "orbital make-up of the electronic states", "method": {"name": "r²SCAN, with Löwdin's projections of the states", "program": "our DFT code", "known_error": "In our tests on 61 crystals, our DFT code and VASP agreed within 0.05 eV on a centre and 1 point on a share nine times in ten, but another choice of orbitals often changes a share by 10 to 60% of itself, and typically moves a centre by 0.1 eV, or by 0.3 for an early metal's d and 0.7 for a metal's p."}, "notes": ["Our DFT code projects the states on free atoms' orbitals, made orthogonal by Löwdin's method, and our own script averages over energy, so counts and shares are approximate.", "A shell's centre is the mean energy of the middle 80% of its filled states, over all its element's atoms, and its marks are the means around their 10% and 90% points. Its count includes its share of the bonds, so a formally empty shell has one too.", "Energies are from the Fermi level, and states are counted down to −12 eV, or −17 for Si 3p. A shell may have gaps between its marks, so its centre is a mean and needn't be a level. Weight in a distant band can pull a mark far out, and the centre too.", "Densities of states are of both spins, and are converged to about 5%, except beside narrow peaks and in dips. Those at the Fermi level are averaged over about 0.1 eV, so beside a steep edge they take in its tail.", "The rest of the states lies in shells that aren't named, such as most elements' outer s, or in no orbital, as between the atoms. Most metals' empty p shells aren't projected on, so their neighbours' counts and shares take in part of that weight.", "These states are calculated without spin–orbit coupling, which would split Pt 5d."], "values": {"filled_shells": {"Ni 3d": {"electrons_per_atom": 8.9, "centre_eV": -2.11, "lower_mark_eV": -4.2, "upper_mark_eV": -0.8}, "Pt 5d": {"electrons_per_atom": 9.0, "centre_eV": -4.05, "lower_mark_eV": -6.5, "upper_mark_eV": -1.4}, "Si 3p": {"electrons_per_atom": 3.0, "centre_eV": -4.93, "lower_mark_eV": -7.5, "upper_mark_eV": -1.6}}, "states_at_the_fermi_level_per_eV_per_atom": 0.51, "mean_states_per_eV_per_atom_in_ranges_from_the_fermi_level": {"−1.5 to 0 eV": 1.16, "−0.3 to 0 eV": 0.56, "0 to 0.3 eV": 0.34, "0 to 1.5 eV": 0.28}, "shares_at_the_fermi_level_percent": {"Ni 3d": 62, "Si 3p": 18, "Pt 5d": 9, "the rest": 11}, "states_at_the_fermi_level_per_eV_per_atom_of_its_element": {"Ni 3d": 0.63, "Pt 5d": 0.23, "Si 3p": 0.31}}, "structure": {"cell": {"a": 3.607, "b": 21.583, "c": 6.207}, "sites": [["Ni", "4a", 0, 0.0548, 0], ["Ni", "4a", 0, 0.1254, 0.3729], ["Ni", "4a", 0, 0.2918, 0.7585], ["Ni", "4a", 0, 0.293, 0.1573], ["Ni", "4a", 0, 0.4014, 0.2343], ["Pt", "4a", 0, 0.1786, 0.9548], ["Pt", "4a", 0, 0.4715, 0.8467], ["Si", "4a", 0, 0.043, 0.6272], ["Si", "4a", 0, 0.2313, 0.4593], ["Si", "4a", 0, 0.3859, 0.6076]], "relaxed_in": "r²SCAN", "starting_structure": "a calculated one from the Alexandria database"}, "ground_state": {"method": "r²SCAN", "program": "our DFT code", "energy_above_hull_meV_per_atom": 84, "magnetic_order": "none"}, "notes_on_the_results": {"notes": ["Within 1.5 eV of the Fermi level the density of states, per eV and atom and averaged over about 0.1 eV, is highest (1.94) at −0.95 eV. Within 1.5 eV of the Fermi level it is lowest (0.19) at +0.70 eV."]}, "run_times": {"this_property": ["Our DFT code, r²SCAN single point with density of states (20 atoms, 600 k-points, 3,564-point k-mesh for the density of states): 10 min on 16 vCPUs (Intel Xeon)."]}}